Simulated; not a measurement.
{"formula": "La3Pd4Ga2", "space_group": "C2/m", "property": "plasma frequency and Fermi velocity", "method": {"name": "r²SCAN", "program": "The DFT code and BoltzTraP2 26.3.1", "known_error": "In our tests on 28 metals, its plasma frequencies missed the measured ones by 13% in the median and were mostly too high, most of all in the magnets Fe and FeSn, at 1.7 and 2.6 times the measured."}, "notes": ["BoltzTraP2 interpolated the bands from 850 irreducible k-points. The sums over the Fermi surface are at 300 K, without spin–orbit coupling. The plasma frequency is Drude's, unscreened. All electrons are taken to have one mean free path λ, which isn't calculated. Correlations that make electrons heavier are left out."], "caution": "The crystal's structure or ground state is in some doubt; see the notes after the results.", "values": {"plasma_frequency_eV": 3.18, "rms_fermi_velocity_1e5_m_per_s": 3.41, "resistivity_times_mean_free_path_1e-16_ohm_m2": 18.4, "lowest_plasma_frequency_eV": 2.49, "highest_plasma_frequency_eV": 3.64, "resistivity_times_mean_free_path_along_best_axis_1e-16_ohm_m2": 14.5, "resistivity_times_mean_free_path_along_worst_axis_1e-16_ohm_m2": 28.5}, "structure": {"cell": {"a": 11.076, "b": 4.417, "c": 8.876, "beta": 112.83}, "sites": [["La", "2a", 0, 0, 0], ["La", "4i", 0.3611, 0, 0.3094], ["Pd", "4i", 0.0979, 0, 0.42], ["Pd", "4i", 0.2861, 0, 0.9282], ["Ga", "4i", 0.3424, 0, 0.673]], "relaxed_in": "r²SCAN", "starting_structure": "a calculated one from the Alexandria database"}, "ground_state": {"method": "r²SCAN", "program": "dft", "energy_above_hull_meV_per_atom": 20, "magnetic_order": "none"}, "notes_on_the_results": {"notes": ["The plasma frequency is 3.64 eV along b, 3.30 at 4° from c and 2.49 at 4° from the normal to the bc plane, with a root mean square of 3.18. On their own k-mesh, these sums have 0.74 states per eV and atom at the Fermi level.", "The resistivity times λ is 14.5 × 10⁻¹⁶ Ω m² along b, 16.9 at 5° from c and 28.5 at 5° from the normal to the bc plane, with a harmonic mean of 18.4.", "The remaining notes are on the crystal's structure and ground state.", "Learned potentials relaxed some other structures of this formula and put them higher, and DFT didn't calculate them, so one may still be lower."]}, "run_times": {"this_property": ["r²SCAN single point with band energies, 5 runs (9 atoms, 240 k-points): from 12 s (bands at 134 k-points) to 35 s (bands at 850 k-points) on 16 vCPUs (AMD EPYC), summing to 2.1 min.", "BoltzTraP2, band interpolation and Boltzmann transport, 3 runs (9 atoms, 6 bands): from 4 s (134 irreducible k-points) to 8 s (850 irreducible k-points) on 4 vCPUs (AMD EPYC), summing to 17 s.", "Together these used 35 vCPU-minutes."]}}